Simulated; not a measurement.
{"formula": "Ba3Ga4Sn4", "space_group": "Immm", "property": "orbital make-up of the electronic states", "method": {"name": "r²SCAN, with Löwdin's projections of the states", "program": "our DFT code", "known_error": "In our tests on 61 crystals, our DFT code and VASP agreed within 0.05 eV on a centre and 1 point on a share nine times in ten, but another choice of orbitals often changes a share by 10 to 60% of itself, and typically moves a centre by 0.1 eV, or by 0.3 for an early metal's d and 0.7 for a metal's p."}, "notes": ["Our DFT code projects the states on free atoms' orbitals, made orthogonal by Löwdin's method, and our own script averages over energy, so counts and shares are approximate.", "A shell's centre is the mean energy of the middle 80% of its filled states, over all its element's atoms, and its marks are the means around their 10% and 90% points. Its count includes its share of the bonds, so a formally empty shell has one too.", "Energies are from the Fermi level, and states are counted down to −17 eV. A shell may have gaps between its marks, so its centre is a mean and needn't be a level. Weight in a distant band can pull a mark far out, and the centre too.", "Densities of states are of both spins, and are converged to about 5%, except beside narrow peaks and in dips. Those at the Fermi level are averaged over about 0.1 eV, so beside a steep edge they take in its tail.", "The rest of the states lies in shells that aren't named, such as most elements' outer s, or in no orbital, as between the atoms. Most metals' empty p shells aren't projected on, so their neighbours' counts and shares take in part of that weight.", "The empty d shell of Ba is projected on for the shares, and not for the counts.", "The d shell of Ba is wide enough to take in part of the neighbours' states, so its weight at the Fermi level can be too high.", "These states are calculated without spin–orbit coupling, which would split Ba 5p and Sn 5p."], "values": {"filled_shells": {"Ba 5p": {"electrons_per_atom": 6.0, "centre_eV": -14.19, "lower_mark_eV": -14.4, "upper_mark_eV": -13.7}, "Ga 4s": {"electrons_per_atom": 1.2, "centre_eV": -6.92, "lower_mark_eV": -9.6, "upper_mark_eV": -3.4}, "Ga 4p": {"electrons_per_atom": 2.5, "centre_eV": -3.23, "lower_mark_eV": -8.5, "upper_mark_eV": -0.7}, "Sn 5s": {"electrons_per_atom": 1.4, "centre_eV": -7.51, "lower_mark_eV": -9.9, "upper_mark_eV": -3.1}, "Sn 5p": {"electrons_per_atom": 3.0, "centre_eV": -2.82, "lower_mark_eV": -7.4, "upper_mark_eV": -0.9}}, "states_at_the_fermi_level_per_eV_per_atom": 0.33, "mean_states_per_eV_per_atom_in_ranges_from_the_fermi_level": {"−1.5 to 0 eV": 0.4, "−0.3 to 0 eV": 0.34, "0 to 0.3 eV": 0.36, "0 to 1.5 eV": 0.48}, "shares_at_the_fermi_level_percent": {"Ba 5d": 36, "Ga 4p": 25, "Sn 5p": 24, "Ga 4s": 6, "Sn 5s": 5, "the rest": 4}, "states_at_the_fermi_level_per_eV_per_atom_of_its_element": {"Ba 5d": 0.43, "Ga 4s": 0.051, "Ga 4p": 0.22, "Sn 5s": 0.049, "Sn 5p": 0.22}}, "structure": {"cell": {"a": 4.675, "b": 5.267, "c": 26.599}, "sites": [["Ba", "2a", 0, 0, 0], ["Ba", "4j", 0.5, 0, 0.1445], ["Ga", "4i", 0, 0, 0.4543], ["Ga", "4j", 0.5, 0, 0.302], ["Sn", "4i", 0, 0, 0.2474], ["Sn", "4j", 0.5, 0, 0.4033]], "relaxed_in": "r²SCAN", "starting_structure": "a calculated one from the Alexandria database"}, "ground_state": {"method": "r²SCAN", "program": "our DFT code", "energy_above_hull_meV_per_atom": 59, "magnetic_order": "none"}, "notes_on_the_results": {"notes": ["Within 1.5 eV of the Fermi level the density of states, per eV and atom and averaged over about 0.1 eV, is highest (0.82) at −1.45 eV. It stays above half of that from −2.78 to −1.18 eV, which reaches beyond those 1.5 eV. Within 1.5 eV of the Fermi level it is lowest (0.27) at −0.75 eV."]}, "run_times": {"this_property": ["Our DFT code, r²SCAN single point with density of states, 2 runs (11 atoms, 8×8×8 k-mesh, 14×14×14 k-mesh for the density of states): 76 s to 1.8 min each on 16 vCPUs (AMD EPYC).", "Of these, the runs added for the analysis of the shells (methods run: r²SCAN) used 20 vCPU-minutes.", "Of these, the runs added for the analysis of the Fermi level (methods run: r²SCAN) used 28 vCPU-minutes.", "A calculation may also rest on runs that weren't added for it."]}}